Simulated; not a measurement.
{"formula": "PbSnTe2", "space_group": "R3m", "property": "surface energy and band edges", "of": {"face": "(0 1 -1 5)", "terminations": ["SnTe, with Te at 0.33 Å beneath it as cut", "Pb, with Te at 0.09 Å beneath it as cut"]}, "method": {"name": "r²SCAN+rVV10 on a slab", "program": "dft"}, "notes": ["The cut breaks 4.4 Sn–Te (3.03 to 3.33 Å) and 2.2 Pb–Te (3.10 Å) bonds per nm², besides 4.4 Pb–Te (3.60 Å) contacts, for the two new faces together.", "The slab's two sides differ, so its energy and stress are their means, and any pair of numbers is in the order of the terminations.", "The slab is bare and stoichiometric. A learned potential (PET-OMat) chose its cut.", "The values leave out spin–orbit coupling.", "The remaining notes are on the crystal's structure and ground state.", "Without spin–orbit coupling, the gap in r²SCAN+rVV10 of a compound of Pb, Bi or Po can be far wider than the real one, as it is in PbTe and Bi₂Te₃.", "With spin–orbit coupling a gap in r²SCAN+rVV10 is usually too narrow, so it needn't be nearer the real one than the gap without."], "caution": "Some of these results are doubtful; see the notes after them.", "structure": {"cell": {"a": 4.42, "c": 24.235}, "sites": [["Pb", "3a", 0, 0, 0], ["Sn", "3a", 0, 0, 0.172], ["Te", "3a", 0, 0, 0.5937], ["Te", "3a", 0, 0, 0.7713]], "relaxed_in": "r²SCAN+rVV10", "starting_structure": "a calculated one from the Alexandria database", "slab": {"atoms": 28, "thickness_A": 21.0, "surface_cell": {"a": 4.42, "b": 10.53, "gamma": 77.9}}}, "values": {"mean_surface_energy_J_per_m2": null, "ionisation_energy_eV": null, "electron_affinity_eV": null}, "ground_state": {"method": "r²SCAN+rVV10", "program": "dft", "energy_above_hull_meV_per_atom": 58, "magnetic_order": "none"}, "notes_on_the_results": {"notes": ["As cut, the slab seems to have an electric field inside, from a polar cut or from charge that passes between its sides, and it wasn't relaxed. Another termination of this face needn't have one. Such a field tilts a slab's levels, and makes its energy depend on its thickness. So its figures are unreliable, and none is given as a value.", "The remaining notes are on the crystal's structure and ground state.", "Another structure of this formula, one from the Materials Project in space group R-3m, lies 53 meV per atom below the crystal."], "on_the_method": {"known_error": "None applies, since it gives no value."}}, "run_times": {"this_property": ["The learned potential PET-OMat, first guess at the structure, which DFT may not use (4 atoms): 7 s on 4 vCPUs (Intel Xeon).", "The learned potential PET-OMat, screening and relaxations of candidate slabs, 6 runs (at most 128 atoms): from 18 s (1 face) to 3.3 min (12 faces) on 16 vCPUs, summing to 5.7 min.", "r²SCAN+rVV10 single point, 33 runs: from 15 s (12 atoms, 169 k-points, cell with vacuum) to 3.7 min (24 atoms, 91 k-points, cell with vacuum) on 16 vCPUs, summing to 31 min.", "r²SCAN+rVV10 single point, 18 runs: from 10 s (4 atoms, 245 k-points) to 1.7 min (4 atoms, 1,716 k-points) on 4 vCPUs (AMD EPYC), summing to 11 min.", "r²SCAN+rVV10 relaxation in a fixed cell, 9 runs (cell with vacuum): from 34 s (20 atoms, 15 k-points, 7 steps) to 78 s (40 atoms, 10 k-points, 8 steps) on 16 vCPUs (AMD EPYC), summing to 7.2 min.", "r²SCAN+rVV10 single point with band energies, 4 runs (21 k-points, bands at 21 k-points, cell with vacuum): from 43 s (28 atoms) to 1.7 min (40 atoms) on 16 vCPUs, summing to 4.9 min.", "r²SCAN+rVV10 single point with band energies, 2 runs (4 atoms, bands at 1 k-point): 6 s (108 k-points) and 8 s (196 k-points) on 4 vCPUs (AMD EPYC).", "HSE06 single point with band energies (4 atoms, 108 k-points, bands at 9 k-points): 20 s on 16 vCPUs (AMD EPYC).", "HSE06 single point, 4 runs (8 k-points, cell with vacuum): from 7.0 min (20 atoms) to 23 min (28 atoms) on 16 vCPUs (AMD EPYC), summing to 60 min.", "Together these used 30 vCPU-hours.", "These runs were for 13 cuts of its faces together."]}}